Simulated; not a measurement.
{"formula": "Mg3HgO4", "space_group": "Cmmm", "property": "point defect", "of": {"defect": "O vacancy", "site": ["O", "4h", 0.2184, 0, 0.5]}, "method": {"name": "DD-RSH-CAM supercell at one k-point, with the atoms held where r²SCAN left them after a search in PBEsol, and corrected for its size", "program": "VASP 6.6.1, with our DFT code for the band gap and the permittivities, and pydefect 0.10.1 for the correction", "known_error": "Seven anion vacancies' levels were 0.2 eV from measured ones on average."}, "notes": ["In our tests on nine oxides of Zn, Cd or main-group metals, DD-RSH-CAM's gap was always wider than the measured one, by 0.7 eV on average. So this gap may be too wide, and levels may lie nearer one edge or both than is given.", "The remaining notes are on the crystal's structure and ground state.", "The gap in r²SCAN is typically 20 to 30% too narrow, by our tests."], "caution": "Some of these results are doubtful; see the notes after them.", "values": {"host_band_gap_eV": 3.3, "stable_charges": [2, 0], "further_charges_may_be_stable": true, "transition_levels": [{"charges": "+2/0", "above_valence_band_eV": 1.94, "below_conduction_band_eV": 1.37}]}, "structure": {"cell": {"a": 6.297, "b": 8.805, "c": 3.1}, "sites": [["Mg", "2a", 0, 0, 0], ["Mg", "4f", 0.25, 0.25, 0.5], ["Hg", "2b", 0.5, 0, 0], ["O", "4h", 0.2184, 0, 0.5], ["O", "4i", 0, 0.2371, 0]], "relaxed_in": "r²SCAN", "starting_structure": "a guess, made by putting other elements into a known structure and scaling its cell"}, "ground_state": {"method": "r²SCAN", "program": "our DFT code", "energy_above_hull_meV_per_atom": 171, "magnetic_order": "none"}, "notes_on_the_results": {"notes": ["Charges from +2 to 0 were calculated, in a supercell of 96 atoms whose images lie 10.8 Å apart. There, at one mean-value k-point, away from Γ, VASP relaxed seven defect structures with PBEsol, and then, with r²SCAN, the best at each charge that the defect held. A relaxation stops, often at its first step in the second functional, once it is predicted to gain under 4 meV more in the first or 8 meV in the second, and that gain is counted. One that runs out of steps may have up to 50 meV left. The size correction (after Kumagai and Oba) uses a static permittivity of 18 to 22 by axis. Of two sites it is on the one that is lowest at a charge of +2, by 0.82 eV in PBEsol. Its other charges were started only there, and on another site its levels may differ.", "VASP then ran DD-RSH-CAM on three of the defect's structures and on the perfect cell, with the atoms held. Those are the states that were stable in r²SCAN or might become so, and the hybrid hasn't tested any other charge. The valence-band top is the perfect cell's highest level, moved by r²SCAN's step from its k-point to the true top, and the gap of 3.3 eV is DD-RSH-CAM's by our DFT code. These values leave out spin–orbit coupling, which narrows the ground state's gap by 0.05 eV. DD-RSH-CAM's share of exact exchange falls from 100% at short range to 24% at long range, which is the inverse of the crystal's electronic permittivity, and is half way between at 0.3 Å.", "As the Fermi level rises through the gap, the defect's charge goes from +2 to 0. (+2/0) lies 1.94 eV above the valence-band top and 1.37 eV below the conduction-band bottom. It takes more than one electron at once, but there the charge +1 lies 0.02 eV higher, so near that a negative U isn't shown. No negative state was found to be stable in the gap.", "Counting from the valence-band top, the study from r²SCAN's energies, in HSE06's gap of 2.1 eV, has (+2/0) at 1.18 eV. That puts (+2/0) 0.96 eV below HSE06's conduction-band bottom.", "At a charge of +2, its 4 nearest Mg (at first 2.07 to 2.21 Å away) move about 0.2 Å outwards, and its 2 nearest Hg (at first 2.35 Å away) move about 0.1 Å inwards. At a charge of 0, its 4 nearest Mg (at first 2.07 to 2.21 Å away) move about 0.2 Å outwards, and its 2 nearest Hg (at first 2.35 Å away) move about 0.45 Å inwards.", "No run was made at a negative charge, since the search stops where PBEsol shows no level of the defect's own for more electrons, so such a state isn't ruled out."]}, "run_times": {"this_property": ["Our DFT code, r²SCAN DFPT permittivity and Born charges with their ground state (8 atoms, 180 k-points, further k-points of its own for the field's response): 16 s on 16 vCPUs (AMD EPYC).", "Our DFT code, RPA@r²SCAN dielectric matrix at one q-point with its ground state (8 atoms, 9 k-points, 771 empty bands, 150 eV screening cutoff): 11 s on 4 vCPUs (AMD EPYC).", "Our DFT code, DD-RSH-CAM single point (8 atoms, 225 k-points): 27 s on 16 vCPUs (AMD EPYC).", "Our DFT code, DD-RSH-CAM's screened stand-in single point with band energies (8 atoms, 225 k-points, bands at 4 k-points): 66 s on 16 vCPUs (AMD EPYC).", "Our DFT code, r²SCAN single point (8 atoms, 120 k-points): 4 s on 4 vCPUs (AMD EPYC).", "Our DFT code, HSE06 single point with band energies (8 atoms, 225 k-points, bands at 4 k-points): 50 s on 16 vCPUs (AMD EPYC).", "Our DFT code, r²SCAN single point with band energies (8 atoms, 250 k-points, bands at 4 k-points): 4 s on 4 vCPUs (AMD EPYC).", "Our DFT code, r²SCAN DFPT Γ-point phonons, permittivity and Born charges with their ground state (8 atoms, 180 k-points, further k-points of its own for the field's response): 21 s on 16 vCPUs (AMD EPYC).", "pydefect, finite-size charge corrections, 9 runs: 2 to 4 s each on 4 vCPUs, summing to 25 s.", "Its runs, timed or not, include those on the perfect crystal, and the semilocal search for the defect's structures."]}}